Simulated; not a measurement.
{"formula": "MgV2O6", "space_group": "C2/m", "property": "core-level shift in X-ray photoemission", "of": {"line": "Mg 2p", "reference": "magnesium, in space group 194"}, "method": {"name": "r²SCAN without spin–orbit coupling, with a core electron taken out of one atom in a supercell of 54 atoms, and the valence electrons relaxed (ΔSCF). Our own script subtracts the reference crystal's result", "program": "VASP 6.6.1, with our DFT code and pydefect 0.10.1 for a charged supercell's images", "known_error": "In our tests on 16 lines of oxides with a gap, 11 shifts were 0.4 to 1.5 eV above the measured ones, by 1.1 on average, and the others, which were Ti's and those of the narrow-gap Bi₂O₂Se, were up to 0.8 below them."}, "notes": ["The hole leaves the supercell charged. The screening part includes a correction of +0.53 eV for its periodic images, with the electrons' permittivity of 3.9 to 5.5 that our DFT code gives in r²SCAN.", "Where Mg is bonded to oxygen or fluorine, as here, its line is less sure than usual. In our tests on oxides, a second code's shifts differed from VASP's by 0.3 to 0.5 eV.", "Counted from the valence band's top, as the known error's measurements of such crystals are too, a shift tells as much of that top as of the atom's charge. Counted from the Fermi level, as most spectra are, the line would lie higher by up to that top's real distance from the conduction band. The top is r²SCAN's, whose error differs between kinds of state, so a small shift between two crystals with unlike tops may be the functional's.", "A positive shift is a higher binding energy than the reference's. The initial-state part is from the level's depth in the ground state, and the screening part is positive where the hole is screened less well than in the reference. Satellites, vibrations and surfaces are left out.", "The level's depth is from the crystal's own cell, and the screening part from two runs of the supercell with the same settings, with the hole and without. There the hole's atom is a species of its own, and the others may have softer PAW files.", "The reference was calculated at its measured structure.", "The remaining notes are on the crystal's structure and ground state.", "A real form can lie above another if it is made at high pressure or temperature. DFT can also misrank two forms, as r²SCAN puts rutile above anatase, and hcp Co above bcc.", "In our tests on thirteen oxides of pentavalent V, the gap in r²SCAN was from 13% narrower than the measured one to 30% wider, and more often wider."], "caution": "The crystal's structure or ground state is in some doubt; see the notes after the results.", "structure": {"cell": {"a": 9.327, "b": 3.439, "c": 6.784, "beta": 111.58}, "sites": [["Mg", "2a", 0, 0, 0], ["V", "4i", 0.1952, 0, 0.6596], ["O", "4i", 0.0416, 0, 0.7267], ["O", "4i", 0.3085, 0, 0.4364], ["O", "4i", 0.3488, 0, 0.8853]], "relaxed_in": "r²SCAN", "starting_structure": "a measured one from the Crystallography Open Database"}, "values": {"binding_energy_from_the_valence_band_top_eV": 48.1, "binding_energy_shift_eV": -1.4, "initial_state_part_eV": -3.52, "screening_part_eV": 2.12, "counted_from": "the valence band's top", "reference_counted_from": "the Fermi level"}, "ground_state": {"method": "r²SCAN", "program": "our DFT code", "energy_above_hull_meV_per_atom": 13, "magnetic_order": "none"}, "notes_on_the_results": {"notes": ["The remaining notes are on the crystal's structure and ground state.", "The crystal lies 13 meV per atom above another structure of this formula, one built by analogy with a form of NiV₂O₆, in space group C2/c."]}, "run_times": {"this_property": ["Our DFT code, r²SCAN DFPT permittivity and Born charges with their ground state (9 atoms, 108 k-points, 108-point k-mesh for the density and further k-points of its own for the field's response): 7 s on 16 vCPUs (AMD EPYC).", "pydefect, image-charge correction: 1 s on 4 vCPUs (AMD EPYC).", "Its runs, timed or not, include those on its reference."]}}